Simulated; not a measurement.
{"formula": "Gd2TiO5", "space_group": "P2_1/c", "property": "lattice thermal conductivity", "of": {"temperature_K": 300}, "method": {"name": "the phonons' Boltzmann equation with three-phonon, four-phonon and isotope scattering but none by spins, and wave-like tunnelling between branches, on forces from r²SCAN", "program": "The DFT code, phono3py 4.13 and FourPhonon 1.3, with our own scripts for the force constants", "known_error": "In our test of r²SCAN near 300 K on 44 crystals that are bonded in three dimensions, it lay typically 13% above single crystals' measured values and 50% above polycrystals', and one in ten was off by a factor of 2. None of those was a metal or a magnet, or held hydrogen."}, "notes": ["The crystal is taken as perfectly ordered, and any mixing of its elements on one kind of site, as in a solid solution, would usually lower the conductivity, and greatly if their masses differ widely.", "The conductivity is a mean over directions, for the perfect lattice as it is at 0 K, whether or not that survives to this temperature.", "The force constants were fitted to the forces in 70 randomly displaced supercells, with Born charges found by perturbation theory with PBEsol, on the crystal as relaxed in that.", "The forces are those of the antiferromagnetic state that was calculated, at 0 K. Heat that the spins carry is left out, and so is their scattering of phonons. That scattering would lower the lattice's part, above all where the spins are disordered. In our test at 300 K, MnF₂, MnO and MnTe, and NiO and Fe₂O₃ with a U, came out at 0.7 to 1.4 times their measured conductivities, but Cr₂O₃ at 3.4 times.", "The strongest bonds set the cubic forces' share, which says little of a loosely held atom.", "The carriers' medians are weighted by the heat that each mode carries, and that of the free path needn't be the product of the other two. These medians follow whichever modes still carry the heat, so more scattering can raise them.", "Branches are counted from the lowest at each wavevector.", "The phonons' mesh has 175 wavevectors, and a listed mode's share of the heat is that of all its equivalent wavevectors together. The modes nearest Γ also stand for the longer waves that the mesh misses, so their shares, and those of the lowest frequencies, depend on the mesh.", "Tunnelling between branches is in the conductivity, and is left out of the shares of the heat and of the medians.", "An element's sites are numbered in the order in which the structure lists them.", "The heat capacity and the diffusivity too are the vibrations' alone.", "Wavevectors q are in the reciprocal axes of the conventional cell.", "The remaining notes are on the crystal's structure and ground state.", "In a wide-gap oxide of Ti, V, Nb, Ta, Mo or W, the gap in r²SCAN is typically 0 to 15% below the measured edge of absorption, by our tests.", "r²SCAN can choose the wrong magnetic order, or give one to a crystal that really has none."], "caution": "The crystal's structure or ground state is in some doubt; see the notes after the results.", "structure": {"cell": {"a": 9.495, "b": 7.067, "c": 6.916, "beta": 97.53}, "sites": [["Gd", "4e", 0.0316, 0.1194, 0.228], ["Gd", "4e", 0.3489, 0.1442, 0.9716], ["Ti", "4e", 0.2992, 0.6027, 0.9733], ["O", "4e", 0.1035, 0.1198, 0.9134], ["O", "4e", 0.107, 0.6439, 0.9638], ["O", "4e", 0.2803, 0.0711, 0.2722], ["O", "4e", 0.3604, 0.0697, 0.653], ["O", "4e", 0.4042, 0.6815, 0.4821]], "relaxed_in": "r²SCAN", "starting_structure": "a calculated one from the Alexandria database"}, "values": {"conductivity_W_per_m_K": 2.9, "conductivity_by_axis_W_per_m_K": {"a": 2.5, "b": 3.5, "c": 2.7}, "isotopically_pure_conductivity_W_per_m_K": 2.9, "conductivity_in_100_nm_grains_W_per_m_K": 2.1, "conductivity_by_axis_within_one_100_nm_grain_W_per_m_K": {"a": 1.7, "b": 2.5, "c": 2.0}, "frequency_below_which_heat_is_carried_in_100_nm_grains_cm-1": {"50%": 56, "90%": 257}, "percent_of_heat_by_the_lowest_three_branches_in_100_nm_grains": 61, "lattice_thermal_diffusivity_mm2_per_s": 1.3, "isochoric_heat_capacity_MJ_per_m3_K": 2.27, "heat_carriers": {"median_free_path_nm": 35, "median_speed_km_per_s": 2.7, "median_lifetime_ps": 14, "percent_of_heat_capacity_that_carries_half_the_heat": 0.41}, "frequency_below_which_heat_is_carried_cm-1": {"50%": 41, "90%": 147}, "percent_of_heat_by_frequency_cm-1": {"0 to 50": 58, "50 to 100": 27, "100 to 150": 6, "150 to 200": 2, "200 to 250": 1, "250 to 300": 1, "300 to 350": 2, "over 350": 4}, "percent_of_heat_by_branch": {"1": 31, "2": 29, "3": 14, "4": 5, "5": 2, "6": 1, "7 to 96": 19}, "modes_that_carry_the_most_heat": [{"branch": 1, "at": "q = (0, 0, 1/7)", "equivalent_wavevectors": 2, "frequency_cm-1": 14, "speed_km_per_s": 2.9, "lifetime_ps": 85, "percent_of_heat": 4.8}, {"branch": 3, "at": "q = (0, 1/5, 0)", "equivalent_wavevectors": 2, "frequency_cm-1": 57, "speed_km_per_s": 5.4, "lifetime_ps": 16, "percent_of_heat": 4.6}, {"branch": 2, "at": "q = (1/5, 0, 0)", "equivalent_wavevectors": 2, "frequency_cm-1": 22, "speed_km_per_s": 3.0, "lifetime_ps": 68, "percent_of_heat": 4.1}, {"branch": 2, "at": "q = (0, 0, 1/7)", "equivalent_wavevectors": 2, "frequency_cm-1": 20, "speed_km_per_s": 2.8, "lifetime_ps": 74, "percent_of_heat": 3.8}, {"branch": 1, "at": "q = (1/5, 0, −1/7)", "equivalent_wavevectors": 2, "frequency_cm-1": 27, "speed_km_per_s": 2.9, "lifetime_ps": 64, "percent_of_heat": 3.6}, {"branch": 1, "at": "q = (0, 1/5, 0)", "equivalent_wavevectors": 2, "frequency_cm-1": 27, "speed_km_per_s": 2.8, "lifetime_ps": 47, "percent_of_heat": 3.5}, {"branch": 1, "at": "q = (1/5, 1/5, 0)", "equivalent_wavevectors": 4, "frequency_cm-1": 28, "speed_km_per_s": 2.7, "lifetime_ps": 32, "percent_of_heat": 3.4}, {"branch": 1, "at": "q = (0, 1/5, 1/7)", "equivalent_wavevectors": 4, "frequency_cm-1": 32, "speed_km_per_s": 2.9, "lifetime_ps": 27, "percent_of_heat": 3.4}], "heat_capacity_weighted_anharmonic_linewidth_percent_of_frequency": 2.7, "cubic_forces_at_classical_thermal_displacements_percent_of_harmonic": 15, "four_phonon_percent_of_heat_carrying_phonons_scattering": 9, "tunnelling_percent_of_conductivity": 16}, "ground_state": {"method": "r²SCAN", "program": "dft", "energy_above_hull_meV_per_atom": 48, "magnetic_order": "antiferromagnetic", "kind_of_order_is_decided_in_this_method": false}, "notes_on_the_results": {"notes": ["The conductivity would be 9% higher without four-phonon scattering, and unchanged in the relaxation-time approximation.", "Our own correction for the longest sound waves, which phono3py's mesh samples poorly, gives 17% of the conductivity.", "The grains' walls are taken to scatter every phonon. The conductivity in grains includes 0.48 W/(m K) of tunnelling, which was calculated again with the walls' scattering added to the modes' widths. The values by axis within one grain include tunnelling.", "Tunnelling isn't calculated again for the mean values without four-phonon scattering and with one isotope of each element, but is held at 0.48 W/(m K).", "By the fitted force constants, the lowest optical mode at Γ is 58 cm⁻¹, moving the atoms mostly along c, with 71% of its kinetic energy on Gd (65% on Gd2), 14% on O and 14% on Ti; and the lowest mode of the waves that double the cell, at q = (1/2, 0, 0), is 15 cm⁻¹, moving the atoms mostly along c, with 72% of its kinetic energy on Gd (36% on Gd2 and 36% on Gd1), 16% on O and 12% on Ti. Under 40 cm⁻¹ the fit can be off by tens of cm⁻¹, and can hide a weak instability. A mode can be low because its atoms are heavy, so these shares needn't show which atom is held most loosely.", "A separate calculation of its harmonic spectrum, by frozen waves, found no imaginary mode at its own wavevectors.", "The remaining notes are on the crystal's structure and ground state.", "The crystal lies 48 meV per atom above another structure of this formula, one from the Materials Project in space group Pnma.", "The magnetic order is undecided, since the lowest states are too close to rank with confidence."]}, "run_times": {"this_property": ["Drawing of randomly displaced supercells: 4 s on 4 vCPUs (Intel Xeon).", "r²SCAN single point, 74 runs (spin-polarised): from 26 s (96 atoms, 2 k-points) to 3.2 min (160 atoms, 6 k-points) on 16 vCPUs (AMD EPYC), summing to 84 min.", "PBEsol single point (32 atoms, 24 k-points, spin-polarised): 43 s on 4 vCPUs (AMD EPYC).", "PBEsol single point (32 atoms, 90 k-points, spin-polarised): 45 s on 16 vCPUs (AMD EPYC).", "PBEsol relaxation (32 atoms, 24 k-points, spin-polarised, 7 steps): 40 s on 16 vCPUs (AMD EPYC).", "PBEsol single point with band energies, 2 runs (32 atoms, 90 k-points, spin-polarised): 76 s (bands at 35 k-points) and 91 s (bands at 71 k-points) on 16 vCPUs (AMD EPYC).", "PBEsol DFPT permittivity and Born charges with their ground state (32 atoms, 24 k-points, further k-points of its own for the field's response, spin-polarised): 1.7 min on 16 vCPUs (AMD EPYC).", "phono3py and FourPhonon, phonon Boltzmann transport with three-phonon scattering and randomly sampled four-phonon processes, after a fit of force constants to given forces (32 atoms, 175 three-phonon q-points): 14 min on 16 vCPUs (AMD EPYC).", "Together these used 28 vCPU-hours."]}}